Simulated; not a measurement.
{"formula": "Cs2Rb3KF6", "space_group": "C2/m", "property": "electric field gradients and quadrupole couplings", "method": {"name": "r²SCAN", "program": "dft", "known_error": "In our tests on 74 crystals, 83 quadrupole couplings of various elements lay typically 10% from the measured ones, and within 25% four times in five, though small ones can be far off."}, "notes": ["The gradients are for atoms at rest. Vzz is the tensor's principal value of largest size. A coupling is the size of eQVzz/h, for the isotope's tabulated quadrupole moment Q (Stone, IAEA, INDC(NDS)-0833, 2021). A site's number counts its element's sites in the structure's order.", "The remaining notes are on the crystal's structure and ground state.", "The gap of a halide in r²SCAN is typically 25 to 35% too narrow, by our tests."], "caution": "Some of these results are doubtful; see the notes after them.", "values": {"sites": {"Cs": {"Vzz_1e21_V_per_m2": 2.32, "asymmetry": 0.9, "isotope": "133Cs", "quadrupole_coupling_size_MHz": 0.192, "highest_NQR_line_MHz": 0.038}, "Rb1": {"Vzz_1e21_V_per_m2": -4.11, "asymmetry": 0.33, "isotope": "87Rb", "quadrupole_coupling_size_MHz": 13.3, "highest_NQR_line_MHz": 6.76}, "Rb2": {"Vzz_1e21_V_per_m2": -2.17, "asymmetry": 0.79, "isotope": "87Rb", "quadrupole_coupling_size_MHz": 7.0, "highest_NQR_line_MHz": 3.85}, "K": {"Vzz_1e21_V_per_m2": 0.82, "asymmetry": 0.49, "Vzz_axis": "at 64° to its shortest bond (to F)", "isotope": "39K", "quadrupole_coupling_size_MHz": 1.2, "highest_NQR_line_MHz": 0.624}, "F1": {"Vzz_1e21_V_per_m2": 1.11, "asymmetry": 0.06}, "F2": {"Vzz_1e21_V_per_m2": -0.133, "asymmetry": 0.04}, "F3": {"Vzz_1e21_V_per_m2": -1.14, "asymmetry": 0.02}}}, "structure": {"cell": {"a": 17.628, "b": 4.041, "c": 8.115, "beta": 103.15}, "sites": [["Cs", "4i", 0.3344, 0, 0.1704], ["Rb", "2a", 0, 0, 0], ["Rb", "4i", 0.3348, 0, 0.6631], ["K", "2c", 0, 0, 0.5], ["F", "4i", 0.1602, 0, 0.5682], ["F", "4i", 0.1609, 0, 0.095], ["F", "4i", 0.4966, 0, 0.7363]], "relaxed_in": "r²SCAN", "starting_structure": "a calculated one from the Alexandria database"}, "ground_state": {"method": "r²SCAN", "program": "dft", "energy_above_hull_meV_per_atom": 16, "magnetic_order": "none"}, "notes_on_the_results": {"notes": ["Where the asymmetry is near 1, Vzz's sign and axis say little."]}, "run_times": {"this_property": ["r²SCAN single point with electric field gradients (12 atoms, 162 k-points): 10 s on 4 vCPUs (AMD EPYC)."]}}